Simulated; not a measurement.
{"series": "Ions by the loss of X from In(OH2)X2, in the gas", "what_changes": "the ligand X", "about": "These values are gathered from the members' own records, and the series may have further members that aren't given here. A pair of members is compared in the methods that have both. The methods disagree on it if two put it in opposite orders, each by more than any stated margin, and it's otherwise too close to tell if one is within that margin. Signs are counted likewise. A percentage is null where the mean size is within the margin. Agreement between methods doesn't show that they're right.", "quantities": [{"quantity": "the threshold at 0 K of dissociative attachment, with the electron on what is lost, in eV"}, {"quantity": "the threshold at 0 K of dissociative ionisation, in eV", "methods_and_checks": ["A threshold is the least energy that an electron has to bring for the parts at rest, with no barrier or resonance calculated, and a negative one means that the step gives out energy. Single points in PySCF, in a triple-zeta basis with diffuse functions (quadruple zeta for CCSD(T)), on ωB97X-D3(BJ) structures, with a shared spin–orbit shift and, unless the value is vertical, zero-point energy. A member may never have been made. Each ion has the lowest form that any start reached. Other isomers weren't searched for, and may lie lower. The check that follows covers only the members that are marked as within it. On 16 measured thresholds of dissociative ionisation (of halomethanes, three hydrides and three carbonyls), ωB97M-V is off by a mean of 0.25 eV (2.1%), which passes the limit of 3% that was set beforehand, as do its trends."], "members": [{"member": "e⁻ + InH2(OH2) → InH(OH2)⁺ + H + 2 e⁻ (X = H)", "ωB97M-V": 8.75, "PBE0-D3(BJ)": 8.62, "r²SCAN-D4": 8.72, "B2GP-PLYP-D3(BJ)": 8.56, "CCSD(T)": 8.71}, {"member": "e⁻ + InMe2(OH2) → InMe(OH2)⁺ + CH3 + 2 e⁻ (X = Me)", "ωB97M-V": 7.98, "PBE0-D3(BJ)": 7.85, "r²SCAN-D4": 7.77, "B2GP-PLYP-D3(BJ)": 7.8, "CCSD(T)": 7.93}, {"member": "e⁻ + InCl2(OH2) → InCl(OH2)⁺ + Cl + 2 e⁻ (X = Cl)", "ωB97M-V": 10.71, "PBE0-D3(BJ)": 10.66, "r²SCAN-D4": 10.77, "B2GP-PLYP-D3(BJ)": 10.61, "CCSD(T)": 10.66}], "agreement": {"margin": 0.05, "all methods": {"on_each_member's_sign": {"agree": 3, "disagree": 0}, "on_each_pair's_order": {"agree": 3, "disagree": 0}}, "PBE0-D3(BJ) against ωB97M-V": {"on_each_member's_sign": {"agree": 3, "disagree": 0}, "on_each_pair's_order": {"agree": 3, "disagree": 0}, "mean_difference": -0.103, "mean_absolute_difference_as_percent_of_the_mean_size": 1.1, "mean_absolute_difference_in_changes_between_members_as_percent_of_their_mean_size": 2.9}, "r²SCAN-D4 against ωB97M-V": {"on_each_member's_sign": {"agree": 3, "disagree": 0}, "on_each_pair's_order": {"agree": 3, "disagree": 0}, "mean_difference": -0.06, "mean_absolute_difference_as_percent_of_the_mean_size": 1.1, "mean_absolute_difference_in_changes_between_members_as_percent_of_their_mean_size": 9.9}, "B2GP-PLYP-D3(BJ) against ωB97M-V": {"on_each_member's_sign": {"agree": 3, "disagree": 0}, "on_each_pair's_order": {"agree": 3, "disagree": 0}, "mean_difference": -0.157, "mean_absolute_difference_as_percent_of_the_mean_size": 1.7, "mean_absolute_difference_in_changes_between_members_as_percent_of_their_mean_size": 3.3}, "CCSD(T) against ωB97M-V": {"on_each_member's_sign": {"agree": 3, "disagree": 0}, "on_each_pair's_order": {"agree": 3, "disagree": 0}, "mean_difference": -0.0467, "mean_absolute_difference_as_percent_of_the_mean_size": 0.5, "mean_absolute_difference_in_changes_between_members_as_percent_of_their_mean_size": 0.4}}}, {"quantity": "the threshold at 0 K of dissociative attachment, with the electron on what remains, in eV"}]}